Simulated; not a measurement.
{"formula": "BaLa2CuS4", "space_group": "Cmcm", "property": "relaxed structure and formation energy", "method": {"name": "r²SCAN+rVV10", "program": "dft"}, "notes": ["A learned potential took the relaxation's first steps, and DFT finished it. No distortion of lower symmetry was looked for, except any that an order of spins or orbitals brings, so the crystal may be unstable against one.", "The hull is built from a list of measured and predicted phases of these elements, in the same method. Most of those were relaxed by a learned potential and then loosely by DFT, which in a few left the potential's cell as it was.", "In our tests the cohesive energies of 22 transition metals missed by 0.4 eV per atom on average, and a compound carries its elements' errors in proportion.", "The states at the Fermi level are averaged over about 0.1 eV.", "A label such as S1 counts that element's sites, in the structure's order.", "The formation energy is relative to bcc Ba, double hcp La, fcc Cu and orthorhombic S₈.", "Our list of phases has no other structure of this formula, so none was compared."], "structure": {"cell": {"a": 4.104, "b": 13.8, "c": 14.123}, "sites": [["Ba", "4c", 0, 0.1081, 0.25], ["La", "8f", 0, 0.3685, 0.0575], ["Cu", "4c", 0, 0.839, 0.25], ["S", "4a", 0, 0, 0], ["S", "4c", 0, 0.4307, 0.25], ["S", "8f", 0, 0.2697, 0.6233]], "relaxed_in": "r²SCAN+rVV10", "before_relaxation": {"source": "a calculated one from the Alexandria database", "space_group": "Cmcm", "cell": {"a": 4.119, "b": 13.932, "c": 14.19}, "sites": [["Ba", "4c", 0, 0.1098, 0.25], ["La", "8f", 0, 0.3693, 0.0576], ["Cu", "4c", 0, 0.84, 0.25], ["S", "4a", 0, 0, 0], ["S", "4c", 0, 0.4313, 0.25], ["S", "8f", 0, 0.2683, 0.622]]}}, "values": {"formation_energy_eV_per_atom": -2.095, "energy_above_hull_meV_per_atom": 116, "cohesive_energy_eV_per_atom": 5.49, "band_gap_eV": 0.0, "states_at_fermi_level_per_eV_per_atom": 0.25, "unenhanced_sommerfeld_coefficient_mJ_per_K2_per_mol_of_atoms": 0.58, "density_g_per_cm3": 5.04, "volume_Å3_per_atom": 25.0, "magnetic_order": "none", "dimensions_of_bonding": 3, "is_polar": false, "nearest_neighbours_Å": {"Cu–S": 2.34, "La–S": 2.85, "Ba–S": 3.19}, "neighbours": {"Ba": "8 S (2 at 3.19, 4 at 3.20 and 2 at 3.83 Å) and 3 Cu (1 at 3.71 and 2 at 3.79 Å) [1 more S at 4.45 Å]", "La": "6 S at 2.85 to 2.95 Å and 2 Cu at 3.43 Å [LaS₆ octahedron, angles 84 to 95°]", "Cu": "4 S (2 at 2.34 and 2 at 2.41 Å) and 4 La at 3.43 Å [CuS₄ tetrahedron, angles 100 to 117°]", "S1": "4 La at 2.86 Å and 2 Ba at 3.83 Å", "S2": "2 Cu at 2.41 Å (117° apart), 2 La at 2.85 Å and 2 Ba at 3.19 Å", "S3": "1 Cu at 2.34 Å, 3 La (1 at 2.89 and 2 at 2.95 Å) and 2 Ba at 3.20 Å"}, "shortest_distances_of_other_pairs_Å": {"La–La": 3.98}, "lowest_mixture_of_other_formulas": [{"formula": "BaLa2S4", "space_group": "Pnma", "share_of_atoms": 0.875, "formation_energy_eV_per_atom": -2.527, "structure_is_by_analogy": true}, {"formula": "Cu", "share_of_atoms": 0.125}], "energy_above_that_mixture_meV_per_atom": 116}, "notes_on_the_results": {"notes": ["Through its 8 S, Ba shares faces with 2 Ba, edges with 10 La and 3 Cu, and corners with 2 Ba, 4 La and 2 Cu. Through its 6 S, La shares edges with 5 Ba, 5 La and 2 Cu, and corners with 2 Ba, 3 La (La–S–La 145 to 180°) and 1 Cu. Through its 4 S, Cu shares edges with 3 Ba and 4 La, and corners with 2 Ba, 2 La and 2 Cu (Cu–S–Cu 117°).", "No lower state came from starting with parallel spins.", "Its electrons could fill whole bands, but these overlap the next by at least 1.62 eV."], "on_the_method": {"known_error": "On compounds with a large volume per atom in our tests, it missed measured formation enthalpies by 0.06 eV per atom and volumes by 1.7% on average. Its competing phases and elements may have used any of our builds. Put on one zero, their energies agreed within 0.13 meV per atom in nine of ten, but about one magnetic run in fifty ended in another state."}}, "run_times": {"relaxation_and_ground_state": ["The learned potential PET-MAD, first guess at the structure, which DFT may not use (16 atoms): 10 s on 4 vCPUs (AMD EPYC).", "r²SCAN+rVV10 single point, 2 runs (16 atoms): 21 s (80 k-points, light settings) and 30 s (24 k-points, spin-polarised) on 4 vCPUs (Intel Xeon).", "r²SCAN+rVV10 single point, 3 runs (16 atoms): from 10 s to 11 s (both of those: 80 k-points, spin-polarised, light settings) on 16 vCPUs (AMD EPYC), summing to 31 s.", "r²SCAN+rVV10 relaxation (16 atoms, 96 k-points, 5 steps): 18 s on 16 vCPUs (AMD EPYC).", "r²SCAN+rVV10 single point with band energies (16 atoms, 180 k-points, bands at 130 k-points): 26 s on 16 vCPUs (AMD EPYC).", "Together these used 24 vCPU-minutes."]}}